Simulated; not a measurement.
{"material": "amorphous Ge₂₉Sb₂₄Se₃₇Te₁₀", "family": "infrared chalcogenide glasses", "design": {"base": "Se", "second": "Ge", "second_percent": 29, "third": "Te", "third_percent": 10, "fourth": "Sb", "fourth_percent": 24}, "nominal_atomic_percent": {"Ge": 29.0, "Sb": 24.0, "Se": 37.0, "Te": 10.0}, "method": "One cell of this glass, which learned potentials quenched from the melt and DFT then relaxed. One cell's values scatter about the glass's. The melts were cooled under a load, which was chosen to bring six trial glasses near their measured densities. So fast a quench leaves more disorder than a real glass has, and the composition may really crystallise or unmix. VASP then calculated the cells in r²SCAN+rVV10 at one k-point, without spin. A cell counts as relaxed if no force is over 0.15 eV/Å. A learned potential proposes how the ions follow a strain or a field, and directions in which it slides are pinned. That can leave one cell's modulus a fifth too high. The moduli are Voigt's averages, an upper bound. Neighbours are counted within 0.4 Å of the sum of their covalent radii but not across four-membered rings, and their means are over the atoms. The mean bond length averages each kind of bond's median. The formation energy is from the elements' crystals and molecules, whose runs had their own cutoff and k-meshes, with no correction. The electrons' responses are plain r²SCAN's. The spectrum is of independent electrons on a finer mesh, with the empty bands raised by HSE06's shift. Tauc's line is fitted where α is 100,000 to 400,000 per cm. The index is at 1550 nm, from that spectrum alone. The index leaves out the defects' absorption, below the Tauc gap or under 0.25 eV in r²SCAN. A nearly gapless cell's index can be a fifth from the others'.", "check_against_measurements": {"summary": "Against measurements on chalcogenide films and glasses, this method's mean error, and its root-mean-square error in a change, were: density 3% low and 4% (32 cases, and 1 with no value); Young's modulus 14% low and 20% (32 cases); index 7% high and 11% (18 cases); dielectric constant κ 4% high and 24% (8 cases, and 2 with no value); Tauc gap 22% low and 29% (27 cases). Over amorphous materials of all sorts, they were 1% high and 2% for 50 bond lengths, and 1% high and 13% for 53 coordination numbers. Between like materials the Tauc gap did no better than predicting no change. There were too few cases to judge dielectric constant κ. No formation energy or thermal conductivity was compared.", "properties": {"density": {"bar": "met", "least_change_taken_as_resolved": "10%"}, "Young's modulus": {"bar": "missed, with an error in a change of 20%, against a bar of 13% and 44% for predicting no change", "least_change_taken_as_resolved": "22%"}, "refractive index": {"bar": "missed, with an error in a change of 11%, against a bar of 3.5% and 22% for predicting no change", "least_change_taken_as_resolved": "13%"}, "mean bond length": {"bar": "missed, with an error in a change of 2.7% among films, against a bar of 2% and 22% for predicting no change", "least_change_taken_as_resolved": "4%"}, "mean coordination number": {"bar": "missed, with an error in a change of 13% (15% among films), against a bar of 10% and 69% for predicting no change", "least_change_taken_as_resolved": "17%"}}, "failed": {"Tauc gap, between like materials": "an error in a change of 29%, against a bar of 9% and 24% for predicting no change"}}, "atoms_in_the_cell": {"Ge": 29, "Sb": 24, "Se": 37, "Te": 10}, "density_g_per_cm3": 5.276, "youngs_modulus_gpa": 29.766, "mean_coordination": 2.86, "mean_bond_length_angstrom": 2.607, "formation_energy_ev_per_atom": -0.071, "bulk_modulus_gpa": 21.077, "shear_modulus_gpa": 11.769, "failures": [], "structure_from_the_learned_potential": {"cubic_cell_side_angstrom": 14.293, "positions_angstrom": {"Ge": [[10.005, 5.098, 14.278], [3.416, 1.411, 10.1], [8.509, 1.348, 5.414], [8.987, 7.224, 10.721], [11.51, 6.839, 1.022], [2.863, 7.894, 2.602], [9.019, 14.114, 1.313], [1.521, 6.497, 7.579], [5.432, 3.913, 4.015], [9.009, 13.185, 5.32], [3.668, 3.579, 8.94], [14.193, 10.509, 12.46], [5.405, 13.138, 9.3], [11.895, 13.1, 12.013], [11.553, 4.989, 8.949], [0.603, 7.315, 3.601], [9.574, 8.552, 3.863], [5.392, 10.467, 11.545], [2.142, 10.809, 4.476], [9.282, 5.061, 11.888], [9.168, 12.673, 9.007], [12.215, 7.319, 9.672], [2.076, 8.444, 10.116], [4.691, 12.742, 13.939], [5.613, 0.62, 11.005], [13.041, 2.923, 13.746], [7.556, 11.135, 1.838], [10.985, 10.615, 0.409], [8.384, 4.726, 3.703]], "Sb": [[5.561, 6.125, 11.633], [12.632, 2.03, 6.145], [1.026, 11.028, 1.976], [2.338, 4.132, 6.643], [13.755, 3.55, 8.478], [7.535, 2.178, 10.002], [1.712, 0.461, 5.079], [2.603, 9.326, 0.311], [10.1, 1.794, 7.547], [13.86, 2.183, 11.287], [12.245, 1.001, 3.3], [0.472, 6.256, 10.023], [2.05, 1.169, 12.369], [7.319, 9.422, 7.478], [1.562, 4.328, 0.979], [6.183, 3.971, 8.023], [0.601, 12.758, 13.869], [8.97, 10.095, 9.763], [13.197, 9.159, 2.492], [13.921, 7.485, 6.064], [11.38, 9.503, 8.228], [6.774, 7.406, 1.518], [4.942, 1.717, 1.226], [0.285, 10.235, 6.373]], "Se": [[3.049, 8.349, 7.939], [10.657, 12.846, 7.095], [11.769, 10.659, 11.992], [7.253, 3.717, 12.127], [11.306, 7.544, 11.848], [14.007, 5.036, 13.337], [0.812, 10.492, 10.236], [10.826, 2.828, 0.318], [8.948, 11.903, 14.133], [0.051, 13.684, 3.428], [6.985, 13.444, 2.51], [6.402, 14.258, 13.179], [5.459, 10.686, 0.535], [4.413, 5.404, 5.662], [10.884, 3.641, 10.835], [13.823, 13.838, 10.763], [0.346, 2.01, 1.011], [12.572, 10.405, 4.707], [3.381, 13.935, 1.218], [7.235, 7.618, 4.043], [3.971, 9.303, 4.191], [9.329, 2.299, 3.41], [7.319, 13.859, 7.989], [5.11, 10.821, 9.031], [9.704, 8.503, 0.691], [3.355, 12.738, 5.131], [2.983, 5.03, 10.655], [4.403, 6.171, 1.929], [3.38, 14.022, 8.399], [12.432, 13.615, 14.288], [3.909, 8.44, 11.705], [7.804, 4.879, 1.215], [3.352, 2.789, 3.027], [0.252, 8.448, 13.601], [6.461, 6.337, 9.243], [3.426, 12.1, 12.072], [7.413, 7.84, 12.507]], "Te": [[14.171, 4.896, 3.203], [9.73, 4.543, 7.114], [10.665, 12.897, 3.235], [9.82, 14.281, 11.037], [5.933, 1.659, 5.65], [9.683, 7.938, 6.64], [7.297, 11.228, 5.256], [14.232, 0.009, 7.256], [3.824, 3.163, 13.279], [10.806, 6.116, 3.545]]}}, "structure_relaxed_by_dft": {"cubic_cell_side_angstrom": 14.267, "positions_angstrom": {"Ge": [[10.056, 5.118, 0.005], [3.329, 1.329, 10.024], [8.465, 1.348, 5.379], [8.962, 7.236, 10.718], [11.569, 6.838, 1.069], [2.905, 7.903, 2.538], [8.909, 14.139, 1.34], [1.542, 6.512, 7.434], [5.484, 3.935, 3.937], [8.949, 13.144, 5.329], [3.587, 3.502, 8.873], [14.147, 10.412, 12.403], [5.356, 13.041, 9.321], [11.804, 13.017, 11.957], [11.573, 4.994, 8.97], [0.641, 7.351, 3.52], [9.594, 8.612, 3.921], [5.364, 10.352, 11.609], [2.19, 10.886, 4.401], [9.287, 5.077, 11.905], [9.128, 12.69, 9.002], [12.271, 7.349, 9.713], [2.103, 8.377, 10.094], [4.598, 12.689, 13.88], [5.529, 0.611, 10.983], [13.074, 3.04, 13.828], [7.442, 11.076, 1.893], [10.898, 10.595, 0.407], [8.406, 4.807, 3.742]], "Sb": [[5.564, 6.011, 11.739], [12.556, 2.147, 6.04], [0.992, 11.076, 1.933], [2.351, 4.091, 6.527], [13.876, 3.483, 8.65], [7.492, 2.171, 10.021], [1.716, 0.526, 5.022], [2.55, 9.357, 0.278], [10.09, 1.806, 7.523], [13.694, 2.052, 11.291], [12.144, 1.039, 3.295], [0.539, 6.159, 9.895], [1.979, 1.133, 12.315], [7.357, 9.319, 7.486], [1.746, 4.333, 1.065], [6.168, 3.953, 8.042], [0.59, 12.721, 13.778], [8.909, 10.132, 9.793], [13.182, 9.177, 2.423], [13.925, 7.609, 5.976], [11.425, 9.606, 8.369], [6.928, 7.506, 1.524], [5.014, 1.654, 1.167], [0.277, 10.372, 6.283]], "Se": [[3.122, 8.278, 7.927], [10.631, 12.807, 7.064], [11.738, 10.578, 11.937], [7.29, 3.666, 12.19], [11.327, 7.439, 11.886], [13.98, 5.124, 13.4], [0.725, 10.371, 10.143], [10.812, 2.776, 0.18], [8.833, 11.861, 14.159], [14.227, 13.641, 3.512], [6.871, 13.408, 2.551], [6.364, 14.128, 13.123], [5.323, 10.661, 0.601], [4.401, 5.407, 5.59], [10.919, 3.668, 10.855], [13.705, 13.749, 10.631], [0.41, 2.031, 1.024], [12.521, 10.448, 4.653], [3.299, 13.957, 1.144], [7.285, 7.527, 4.098], [3.997, 9.34, 4.127], [9.322, 2.278, 3.365], [7.266, 13.858, 8.008], [5.156, 10.699, 9.045], [9.678, 8.461, 0.754], [3.413, 12.799, 5.059], [2.931, 4.962, 10.627], [4.449, 6.232, 1.804], [3.34, 13.897, 8.342], [12.381, 13.583, 14.208], [3.835, 8.332, 11.752], [7.854, 4.934, 1.229], [3.396, 2.78, 2.934], [0.241, 8.345, 13.533], [6.409, 6.262, 9.316], [3.359, 12.014, 12.001], [7.329, 7.828, 12.517]], "Te": [[0.086, 4.834, 3.365], [9.77, 4.571, 7.106], [10.576, 12.883, 3.192], [9.737, 0.029, 11.064], [5.886, 1.686, 5.561], [9.84, 8.012, 6.663], [7.194, 11.203, 5.344], [14.177, 0.168, 7.224], [3.841, 3.073, 13.208], [10.871, 6.12, 3.608]]}}, "run_times": ["melt and quench on a learned NEP in LAMMPS, and an anneal on PET-MAD-S 1.6, 6 runs (100 atoms): 885 to 1,285 s each on 4 vCPUs (AMD EPYC).", "r²SCAN+rVV10 relaxation in VASP, 6 runs (100 atoms): 468 to 1,373 s each on 16 vCPUs (AMD EPYC, Intel Xeon).", "r²SCAN response to a field in VASP, 3 runs (100 atoms): 2,079 to 4,504 s each on 16 vCPUs (AMD EPYC, Intel Xeon).", "r²SCAN+rVV10 force constants in VASP, 3 runs (100 atoms): 511 to 601 s each on 16 vCPUs (AMD EPYC, Intel Xeon).", "r²SCAN+rVV10 elastic constants in VASP, 6 runs (100 atoms): 945 to 1,595 s each on 16 vCPUs (AMD EPYC, Intel Xeon).", "HSE06 levels in VASP, 4 runs (100 atoms): 144 to 282 s each on 16 vCPUs (AMD EPYC).", "r²SCAN optical spectrum in VASP, 4 runs (100 atoms): 590 to 811 s each on 16 vCPUs (AMD EPYC).", "r²SCAN response to a field in VASP, with no result: 8,765 s on 16 vCPUs (AMD EPYC)."]}